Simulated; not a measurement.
{"formula": "BaGaSb", "space_group": "P3m1", "property": "second-order optical susceptibility", "method": {"name": "r²SCAN perturbation theory to third order, for the electrons at low frequency with the ions held, on the structure from r²SCAN+rVV10", "program": "The DFT code, with our own scripts for the figures over directions", "known_error": "The error of these figures isn't known, since our tests against measurement counted no such run."}, "notes": ["The response has local fields but no excitons, and keeps r²SCAN's own gap, which is about 0.5 eV on its k-mesh, though a mesh can miss the band edges.", "The values leave out spin–orbit coupling."], "caution": "Some of these results are doubtful; see the notes after them.", "values": {"powder_d_pm_per_V": null, "largest_d_with_pump_and_harmonic_polarised_alike_pm_per_V": null}, "structure": {"cell": {"a": 4.557, "c": 5.302}, "sites": [["Ba", "1a", 0, 0, 0], ["Ga", "1b", "1/3", "2/3", 0.3628], ["Sb", "1c", "2/3", "1/3", 0.5585]], "relaxed_in": "r²SCAN+rVV10", "starting_structure": "a calculated one from the Alexandria database"}, "ground_state": {"method": "r²SCAN+rVV10", "program": "dft", "energy_above_hull_meV_per_atom": 60, "magnetic_order": "none"}, "notes_on_the_results": {"notes": ["This run failed a check, so its figures are only in these notes, as calculated, and aren't given as values. In r²SCAN+rVV10 the gap is only 0.28 eV, under our limit of 0.3 eV, below which a response of third order may be far off.", "d = χ⁽²⁾/2 in pm/V, with x along a and z along c: d₂₂ = −1315, d₃₁ = −446, d₃₃ = −255, and symmetry gives the rest.", "Kurtz and Perry's root mean square over orientations, as for a powder, is 1027 pm/V. With the pump and its harmonic polarised alike, d reaches 1514 pm/V, at θ = 73° from z and φ = −30° from x.", "The electrons' refractive index at low frequency is 4.831 for light polarised across c and 3.738 along it. Miller's ratio, the powder's d over the cube of the mean susceptibility of 19.2, is 0.145 pm/V. The run bounds its own numerical error at 0.89 pm/V in an entry of d.", "The remaining notes are on the crystal's structure and ground state.", "In r²SCAN+rVV10, a gap as narrow as this crystal's is often half the real one, or less."]}, "run_times": {"this_property": ["r²SCAN DFPT Raman tensors and χ⁽²⁾ with their ground state (3 atoms, 5×5×5 k-mesh, 648-point k-mesh for the density and further k-points of its own for the field's response): 4.2 min on 16 vCPUs (AMD EPYC)."]}}